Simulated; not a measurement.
{"formula": "Ca3Sm2PuN6", "space_group": "C2/m", "property": "refractive index and optical absorption", "method": {"name": "r²SCAN by independent particles, moved to HSE06's gap, without excitons, local fields, phonons or spin–orbit coupling", "program": "our DFT code", "known_error": "We have no test on magnets or with 4f electrons held in the core, and in our tests on 54 other crystals with direct gaps over 1.2 eV, it missed the refractive index measured below the gap by 3% on average."}, "notes": ["Spin–orbit coupling, which is left out, splits a partly filled f shell, and may change the gap and this spectrum markedly.", "The onsets share the error of HSE06's gap. We have no test on such magnets, and in our tests on four magnetic dioxides of actinides HSE06 missed the measured gap by 0.3 eV on average.", "Coordinates of k are in the reciprocal axes of the conventional cell.", "The remaining notes are on the crystal's structure and ground state.", "Sm is calculated as trivalent, with its 4f electrons held in the core, so their moment and levels are left out. Its PAW file is pslibrary's, regenerated with an added f projector that was set by agreement with VASP.", "Sm's empty 4f level may really lie below the conduction band, and narrow the gap.", "A partly filled 5f shell has several states in r²SCAN, and a calculation can end in one that is up to 0.1 eV per atom above the lowest, with another gap and another ranking of the magnetic orders.", "r²SCAN puts the filled 5f levels of plutonium too high and the empty ones too low, so the real gap may be much wider than r²SCAN's. Spin–orbit coupling, which is left out, splits the 5f bands of plutonium, and may change the band gap markedly.", "r²SCAN can choose the wrong magnetic order, or give one to a crystal that really has none."], "caution": "Some of these results are doubtful; see the notes after them.", "values": {"refractive_index_at_long_wavelengths": 2.76, "electronic_permittivity": 7.6, "refractive_index_at_589_nm": 2.93, "refractive_index_at_589_nm_by_polarisation": {"along b": 2.88, "nearly perpendicular to the ab plane": 2.8, "at 3° from a": 3.14}, "birefringence_at_long_wavelengths": 0.255, "birefringence_at_589_nm": 0.34, "abbe_number": null, "onset_of_direct_absorption_at_1_per_μm_eV": 1.63, "onset_above_band_gap_eV": 0.27, "onset_of_direct_absorption_at_10_per_μm_eV": 1.72, "direct_absorption_at_589_nm_per_μm": 7.8, "efficiency_of_an_ideal_solar_cell_0.5_μm_thick_by_direct_absorption_percent": 23.7}, "structure": {"cell": {"a": 6.064, "b": 10.554, "c": 6.052, "beta": 109.55}, "sites": [["Ca", "2a", 0, 0, 0], ["Ca", "4g", 0, 0.3334, 0], ["Sm", "4h", 0, 0.1695, 0.5], ["Pu", "2d", 0, 0.5, 0.5], ["N", "4i", 0.2812, 0, 0.7106], ["N", "8j", 0.2302, 0.3459, 0.7287]], "relaxed_in": "r²SCAN", "starting_structure": "a calculated one from the Alexandria database"}, "ground_state": {"method": "r²SCAN", "program": "our DFT code", "energy_above_hull_meV_per_atom": 14, "magnetic_order_without_4f_moments": "ferromagnetic", "kind_of_order_is_decided_in_this_method": false}, "notes_on_the_results": {"notes": ["Every transition is moved up by 0.95 eV, which makes the least direct gap 1.63 eV, as in HSE06. The band gap in HSE06 is 1.36 eV, and without phonons nothing is absorbed between the two.", "The transition across r²SCAN's least direct gap, at a point near k = (0.13, 1, −0.13), is forbidden or nearly so: its Kane energy 2|p|²/m is under 0.01 eV. The first transition at that point whose mean Kane energy is 1 eV or more lies 2.78 eV higher. But absorption is strong just above that gap, so the transition across the least direct gap doesn't describe the edge.", "The polarisations' onsets lie close together: their spread, from where one reaches 1 per μm to where all do, is 0.04 eV.", "Up to 9 eV, the mean ε₂, smoothed by 0.1 eV, has peaks of 2.6 at 1.8 eV, 3.6 at 2.5 eV, 7.6 at 3.4 eV and 7.4 at 4.5 eV.", "Light of 589 nm lies above the direct gap, so the index there is the real part of a complex one, which we haven't tested and which can change fast with the wavelength. The mean index rises by 0.1880 from 656 to 486 nm, for an Abbe number of 10.2, which doesn't count, since the crystal absorbs at or near those wavelengths.", "Sunlight (AM1.5G) offers 34.3 mA/cm² above the band gap of 1.36 eV, of which a film 500 nm thick on a mirror, with no reflection at its front, absorbs 24.4 by direct transitions. With only the radiative loss of a perfect absorber with that gap, a film's efficiency would be 23.7%. That is as uncertain as the absorption near the edge.", "The shift exceeds the gap that it corrects, so the strength of the absorption near the edge is uncertain. Where that absorption is strong, the index is uncertain too, even at long wavelengths. In a magnet one shift for all transitions is crude, and those within an ion's own shell, which colour many such crystals, are missing. With Pu, spin–orbit coupling could lower the edge by anything from almost nothing to about 1.2 eV, and no value from this spectrum is corrected for that. If p, d or f levels of Pu form a band edge, spin–orbit coupling mixes them, which can brighten a weak or forbidden transition, though not one that parity forbids. The 4f electrons of Sm are held in the core, so every transition from or to them is missing, and the real crystal can absorb light below these onsets. r²SCAN misplaces the f levels of Pu, so the transitions from or to them are unreliable.", "The remaining notes are on the crystal's structure and ground state.", "The ground state's moments on plutonium are the spins alone, without the orbital moments that spin–orbit coupling brings. The real moments on plutonium, and their order, may be quite different, or they may vanish.", "The magnetic order is undecided, since the lowest states are too close to rank with confidence.", "The gap depends on the order: in r²SCAN and on the same k-points, another state, with opposed spins and no net moment, has a gap that is 0.09 eV wider.", "A further run in VASP shows that spin–orbit coupling may open, close or invert a gap in the ground state."]}, "run_times": {"this_property": ["Our DFT code, HSE06 single point with band energies (12 atoms, 36 k-points, bands at 9 k-points, spin-polarised): 4.4 min on 16 vCPUs (Intel Xeon).", "Our DFT code, PBEsol+U single point, 4 runs (12 atoms, 20 k-points, spin-polarised): 13 to 21 s each on 4 vCPUs (Intel Xeon), summing to 73 s.", "Our DFT code, PBEsol+U search for the lowest filling of the orbitals (12 atoms, 20 k-points, spin-polarised, light settings): 73 s on 4 vCPUs (Intel Xeon).", "Our DFT code, HSE06 single point (12 atoms, 36 k-points, spin-polarised): 1.8 min on 16 vCPUs (Intel Xeon).", "Our DFT code, r²SCAN single point with independent-particle optics, 2 runs (12 atoms, 288 k-points, spin-polarised): 74 s (1 k-point for the optics, 54 empty bands) and 8.5 min (76 empty bands, k·p interpolation between the k-points) on 16 vCPUs (Intel Xeon).", "Together these used 4.4 vCPU-hours."]}}